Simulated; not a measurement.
{"formula": "IrAl5", "space_group": "I4/mcm", "property": "Mössbauer parameters", "of": {"nucleus": "193Ir"}, "method": {"name": "r²SCAN", "program": "dft", "known_error": "These runs use's own PAW data, which differ from the ground state's."}, "notes": ["Spin–orbit coupling is left out, which can move the gradients at and beside Ir. In our tests it moved some heavy elements' by next to nothing, and Bi's in Bi₂Se₃ by over half."], "structure": {"cell": {"a": 6.421, "c": 9.661}, "sites": [["Ir", "4a", 0, 0, 0.25], ["Al", "4c", 0, 0, 0], ["Al", "16l", 0.153, 0.653, 0.145]], "relaxed_in": "r²SCAN", "starting_structure": "a calculated one from the Alexandria database"}, "values": {"sites": {"Ir": {"isomer_shift_mm_per_s": 0.49, "quadrupole_splitting_mm_per_s": 0.74, "Vzz_1e21_V_per_m2": 4.81, "asymmetry": 0, "Vzz_axis": "along c (towards a neighbouring Al)"}}}, "ground_state": {"method": "r²SCAN", "program": "dft", "energy_above_hull_meV_per_atom": 10, "magnetic_order": "none"}, "notes_on_the_results": {"notes": ["The parameters are for atoms at rest. Velocities are for the γ ray of 73 keV. The splitting has the sign of eQVzz, for the ground level's tabulated quadrupole moment Q of +751 mb (Stone, IAEA, INDC(NDS)-0833, 2021).", "At Ir, a coarser mesh of k-points changes the quadrupole splitting by 0.07 mm/s.", "By Löwdin's projections in the DFT code, Ir's d orbitals hold 8.18 electrons, and dxy + dx²−y² − (dxz + dyz)/2 − dz² is +0.01, with z along the axis of Vzz. These counts move charge from anions to cations, so they compare only between sites with like neighbours, and to about 0.03 electron. A positive imbalance makes Vzz more positive, but uneven p orbitals, which aren't counted, often outweigh it.", "The isomer shift is against Ir metal, from the density at the nucleus by a straight line that is fitted to the measured shifts of 7 sites. So few sites make the known error itself unsure, and five of them are complex ions, which we calculated in salts of our own choice."]}, "run_times": {"this_property": ["r²SCAN single point with electric field gradients (12 atoms, 10×10×10 k-mesh): 45 s on 4 vCPUs (Intel Xeon).", "r²SCAN single point with electric field gradients on a coarser k-mesh as a check (12 atoms, 432 k-points): 8 s on 4 vCPUs (Intel Xeon).", "r²SCAN single point (12 atoms, 432 k-points): 11 s on 4 vCPUs (AMD EPYC).", "Together these used 4.3 vCPU-minutes."]}}